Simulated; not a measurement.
{"formula": "AcPtI", "space_group": "P-3m1", "property": "electric field gradients and quadrupole couplings", "method": {"name": "r²SCAN+rVV10", "program": "dft", "known_error": "In our tests on 74 crystals, 83 quadrupole couplings of various elements lay typically 10% from the measured ones, and within 25% four times in five, though small ones can be far off."}, "notes": ["The gradients are for atoms at rest. Vzz is the tensor's principal value of largest size. A coupling is the size of eQVzz/h, for the isotope's tabulated quadrupole moment Q (Stone, IAEA, INDC(NDS)-0833, 2021).", "Spin–orbit coupling is left out, which can move the gradients at and beside Pt and I. In our tests it moved some heavy elements' by next to nothing, and Bi's in Bi₂Se₃ by over half.", "We haven't compared a gradient at Ac with measurement, so the known error doesn't cover it."], "caution": "The crystal's structure or ground state is in some doubt; see the notes after the results.", "values": {"sites": {"Pt": {"Vzz_1e21_V_per_m2": null}, "Ac": {"Vzz_1e21_V_per_m2": -4.05, "asymmetry": 0.0}, "I": {"Vzz_1e21_V_per_m2": 0.94, "asymmetry": 0.0, "Vzz_axis": "along c", "isotope": "127I", "quadrupole_coupling_size_MHz": 15.6, "highest_NQR_line_MHz": 4.67}}}, "structure": {"cell": {"a": 4.527, "c": 11.768}, "sites": [["Pt", "2d", "1/3", "2/3", 0.0304], ["Ac", "2c", 0, 0, 0.1689], ["I", "2d", "1/3", "2/3", 0.6417]], "relaxed_in": "r²SCAN+rVV10", "starting_structure": "a calculated one from the Alexandria database"}, "ground_state": {"method": "r²SCAN+rVV10", "program": "dft", "energy_above_hull_meV_per_atom": 11, "magnetic_order": "none"}, "notes_on_the_results": {"notes": ["In 10²¹ V/m², Vzz comes out as +15.7 (asymmetry 0.00) at Pt. That isn't given as a value, since it's what is left of large parts that cancel, on which our codes have disagreed.", "By Löwdin's projections, I's p orbital along the axis of Vzz holds 1.74 electrons, and the two across it 1.74 each on average. These counts move charge from anions to cations, so they compare only between sites with like neighbours, and to about 0.03 electron. In our tests an imbalance of under 0.2 electron followed the gradient poorly.", "The remaining notes are on the crystal's structure and ground state.", "The crystal's relaxation began in space group C2/m with 6 atoms in the primitive cell, and ended within 0.03 Å of the higher symmetry of space group P-3m1.", "In our tests on compounds of Rh, Ir, Pd, Pt or Au with oxygen or a halogen, so narrow a gap in r²SCAN+rVV10 was typically 45 to 65% narrower than HSE06's, which may itself be too wide."]}, "run_times": {"this_property": ["r²SCAN+rVV10 single point with electric field gradients (6 atoms, 192 k-points): 47 s on 4 vCPUs (Intel Xeon).", "r²SCAN+rVV10 single point (6 atoms, 192 k-points): 68 s on 4 vCPUs (Intel Xeon).", "Together these used 7.7 vCPU-minutes."]}}